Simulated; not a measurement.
{"formula": "AgPdTeO6", "space_group": "P-31c", "property": "magnetic ground state among collinear orders", "method": {"name": "r²SCAN", "program": "dft", "known_error": "On oxides and halides that come out as metals without a U in our tests, it told rightly whether a magnet has a net moment or is an antiferromagnet in 25 of 44, and gave moments to 32 of 38 that have no magnetic order. Its competing phases and elements may have used one too. Put on one zero, their energies agreed within 0.13 meV per atom in nine of ten, but about one magnetic run in fifty ended in another state."}, "notes": ["The moments are spins alone, and a site's is that within a sphere whose radius is about 0.4 of its atom's shortest bond.", "The values with spin–orbit coupling rest on a further run, with no atom moved and the spins started along c. All the others leave it out.", "Without a U, r²SCAN can turn an insulating oxide or halide with moments into a metal.", "r²SCAN can give a metal moments that are too large, or that the real one lacks, and can choose the wrong order."], "caution": "Some of these results are doubtful; see the notes after them.", "structure": {"cell": {"a": 5.173, "c": 9.505}, "sites": [["Ag", "2b", 0, 0, 0], ["Pd", "2c", "1/3", "2/3", 0.25], ["Te", "2d", "2/3", "1/3", 0.25], ["O", "12i", 0.0071, 0.3672, 0.6372]], "relaxed_in": "r²SCAN", "starting_structure": "a calculated one from the Alexandria database"}, "values": {"magnetic_order": "ferromagnetic", "kind_of_order_is_decided_in_this_method": true, "net_moment_μB_per_formula_unit": 1.0, "magnetisation_T": 0.11, "site_moments_μB": {"Ag": 0.44, "Pd": 0.04, "O": 0.08}, "spin_polarisation_at_fermi_level_percent": -97, "whole_band_gap_of_the_insulating_spin_eV": 1.71, "with_spin_orbit": {"sizes_of_spin_moments_μB": {"Ag": 0.44}, "net_spin_moment_μB_per_formula_unit": 0.99}, "without_it_on_the_same_k_points": {"sizes_of_spin_moments_μB": {"Ag": 0.44}, "net_spin_moment_μB_per_formula_unit": 1.0}, "list_of_orders": [{"order": "parallel spins", "energy_meV_per_magnetic_atom": 0}, {"order": "spins opposed in none of the Ag–Ag pairs at 4.75 Å and 1/3 at 5.17 Å", "energy_meV_per_magnetic_atom": 12.3}, {"order": "spins opposed in half of the Ag–Ag pairs at 4.75 Å and none at 5.17 Å", "energy_meV_per_magnetic_atom": 13.9}, {"order": "spins opposed in all of the Ag–Ag pairs at 4.75 Å and 2/3 at 5.17 Å", "energy_meV_per_magnetic_atom": 17.4}]}, "ground_state": {"method": "r²SCAN", "program": "dft", "energy_above_hull_meV_per_atom": 4}, "notes_on_the_results": {"notes": ["By their coarse meshes of k-points, the list's energies can be several meV off.", "The polarisation is averaged over about 0.1 eV, and is negative since it favours the minority spin.", "This is the lowest state found from 15 collinear starts. The list's distances and energies, per Ag, are from rougher runs with fewer k-points, on the structure relaxed from parallel spins. With the full k-points, and relaxed only where that promised a gain, the best other state of short period lies 19.3 meV per Ag higher. An order that turns over less often, as with two layers up and two down, lies closer to parallel spins, at +12.7 meV per Ag with the full k-points, but isn't counted as the best other state. At least one more order whose period is longer than the shortest in its direction lies closer too, and isn't counted either. The list leaves out further states, from +26 up.", "The Ag ions lie on a symmetry axis and, by a rough count from the net moment, may have their d level partly filled. Uniform strains that split it led to no clearly lower state, but no run started from a Jahn–Teller distortion that alternates from ion to ion. So r²SCAN could have missed a gap that needs such a distortion, or an order of the orbitals or charges.", "It is a half-metal, with its gap in the majority spin."]}}